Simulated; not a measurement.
{"formula": "LiCoO2", "space_group": "R-3m", "property": "the gap, split-off energies, and Rashba and valley splittings of an insulator", "method": {"name": "a study of the band edges with spin–orbit coupling, starting from the crystal as relaxed in r²SCAN+U (U = 2.3 eV on Co)", "program": "dft", "settings": {"functional": "r2SCAN"}, "run_in": "r²SCAN with spin–orbit coupling", "as_run": ["The DFT code calculated the crystal again in r²SCAN with spin–orbit coupling, self-consistently and with no atom moved."], "in_general": "The DFT code finds the band edges self-consistently with spin–orbit coupling, on the ground state's structure. A Rashba or other linear coefficient is half the slope at which the spins' branches part, from where time reversal joins them. In r²SCAN, split-off energies lie typically 5% under the measurements in Carrier and Wei (arXiv:cond-mat/0403409). One giant Rashba splitting matches Sakano's photoemission (arXiv:1205.3005). The gaps are too narrow. The DFT code gives the levels and spins. Our own scripts take their differences and slopes, and take the crystal field out of a split-off energy by Hopfield's model."}, "notes": ["The DFT code calculated the crystal again in r²SCAN with spin–orbit coupling, self-consistently and with no atom moved.", "The crystal has an inversion, which with time reversal keeps every level twofold, so no band's spins are split."], "values": {"band_gap_with_spin–orbit_coupling_in_r²SCAN_in_eV": 1.9, "split-off_energy_of_the_valence_edge_in_r²SCAN_in_eV": null, "spin_splitting_at_the_valence_edge_in_r²SCAN_in_meV": 0, "linear_coefficient_of_the_valence_edge's_spin_splitting_in_r²SCAN_in_eV_Å": 0, "share_of_Rashba's_pattern_in_the_valence_edge's_spins_in_r²SCAN_in_%": 0, "share_of_the_valence_edge's_spins_on_one_axis_in_r²SCAN_in_%": null, "overall_share_of_the_valence_edge's_spins_on_one_axis_in_r²SCAN_in_%": null, "split-off_energy_of_the_conduction_edge_in_r²SCAN_in_eV": null, "spin_splitting_at_the_conduction_edge_in_r²SCAN_in_meV": 0, "linear_coefficient_of_the_conduction_edge's_spin_splitting_in_r²SCAN_in_eV_Å": 0, "share_of_Rashba's_pattern_in_the_conduction_edge's_spins_in_r²SCAN_in_%": 0, "share_of_the_conduction_edge's_spins_on_one_axis_in_r²SCAN_in_%": null, "overall_share_of_the_conduction_edge's_spins_on_one_axis_in_r²SCAN_in_%": null, "valley_splitting_of_the_valence_edge_in_r²SCAN_in_meV": 0}, "structure": {"cell": {"a": 2.807, "c": 14.002}, "sites": [["Li", "3a", 0, 0, 0], ["Co", "3b", 0, 0, 0.5], ["O", "6c", 0, 0, 0.2398]], "relaxed_in": "r²SCAN+U (U = 2.3 eV on Co)", "starting_structure": "a measured one from the Crystallography Open Database"}, "notes_on_the_results": {"notes": ["Band gap with the coupling: 1.90 eV, indirect, from a point near k = (0.19, 0, 1.3) to a point near k = (0.27, 0, 1.11), against 1.90 eV without it. At the conduction edge's k-point the direct gap is only 56 meV wider. Here k is in the reciprocal axes of the conventional cell.", "Without the coupling, neither edge is a threefold level that lies clear of the other bands, so no split-off energy is given."]}, "run_times": {"this_calculation": ["r²SCAN single point, 2 runs (4 atoms): 1 s (256 k-points) and 2 s (1,323 k-points) on 4 vCPUs (Intel Xeon).", "r²SCAN single point with band energies, 2 runs (4 atoms, 256 k-points): 3 s (bands at 182 k-points) and 4 s (bands at 25 k-points) on 4 vCPUs (Intel Xeon).", "r²SCAN+SOC single point with band energies (4 atoms, 256 k-points, with a search for the band edges over many further k-points): 14 s on 4 vCPUs (Intel Xeon).", "Together these used 96 vCPU-seconds."]}}